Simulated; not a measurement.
{"material": "amorphous SiO₂/largely crystalline HfO₂ with an oxide layer of 75% Ge and 25% Ti", "family": "dipole layers between amorphous silica and largely crystalline hafnia", "design": {"dopant": "Ge", "codopant": "Ti", "share": 25}, "added_cations_1e14_per_cm2": {"Ge": 5.44, "Ti": 1.81}, "method": "Learned potentials made this structure. NEP89 quenched the two films, and PET-MAD relaxed them, and then, with every mass set to 25 u, melted the middle of the stack at 5000 K, held it at 3200 K for 4.5 ps, cooled it to 1400 K in 9 ps and then to 100 K, and relaxed it. r²SCAN at 500 eV (PAW, Γ point, dipole correction) then relaxed it for up to 12 steps, towards 0.12 eV/Å. Atoms tagged 0 stayed where the potentials put them, and those tagged 2 moved as one body. The undoped stacks' and crystalline oxides' values were calculated beforehand in the DFT code, with the same PAW files. A threshold shift is the vacuum step of a blank, which is the same stack with a layer of HfO₂, less this stack's.", "check_against_measurements": "This method missed its check: for six elements, differences between mean shifts were 0.32 V off, where 0.25 was allowed and predicting no change gives 0.44. That supports a large change's direction, and not its size. The other quantities are unchecked. No measured shift was compared for Ge. Measured with Ti alone, in other stacks: about +0.25 V for 1 nm of its oxide (Maeng et al., Applied Physics Letters 96, 082905, 2010).", "limits": "There is no silicon channel, gate metal or fixed charge, and the layer was put at the interface by hand. The potentials have no explicit long-range electrostatics. PET-MAD's energies favour large dipoles more than r²SCAN's do, so it probably exaggerates differences between layers. The slab's free faces can set its gap. The melt's height is fixed by an assumed volume for each oxide, which the added thickness mostly repeats.", "note": "This is one small glass. Its step scatters from glass to glass by 0.6 to 1.2 V, depending on the layer, so only the mean of many is a prediction. A state's shares are as the DFT code divides it among the atoms, and another division would give other shares.", "zero_of_the_shifts": "The blank only adds HfO₂ to HfO₂, which should shift nothing, yet its vacuum step lies 0.26 ± 0.05 V from that of the stack with no layer, for an unknown cause. So the zero of these shifts is unsure by about that much, and those from the blank were mostly more negative than the measured ones. This layer's mean shift is negative from the blank and positive from the stack with no layer, so the calculation doesn't show which way it moves a threshold.", "threshold_shift_of_all_cells_V": {"mean": -0.03, "standard_error": 0.064, "cells": 124, "mean_from_the_stack_with_no_layer": 0.237}, "r2SCAN": {"vacuum_step_hafnia_less_silica_eV": -0.826, "slab_gap_eV": 3.507, "highest_filled_state_shares": {"O": 0.95, "Si": 0.0, "Hf": 0.05, "Ge": 0.0, "Ti": 0.0}, "lowest_empty_state_shares": {"O": 0.23, "Si": 0.0, "Hf": 0.07, "Ge": 0.02, "Ti": 0.68}, "threshold_shift_V": 0.279, "largest_force_left_eV_per_angstrom": 0.078, "dopants": {"Ge": {"effective_coordination_number": 4.12, "oxygen_bond_angstrom": 1.775, "share_of_its_oxygens_on_Si": 0.23, "share_of_its_oxygens_on_Hf": 0.64}, "Ti": {"effective_coordination_number": 4.27, "oxygen_bond_angstrom": 1.858, "share_of_its_oxygens_on_Si": 0.0, "share_of_its_oxygens_on_Hf": 0.78}}, "Si_O_Si_bridges": 45, "oxygens_on_one_Si": 6, "O_O_bonds": 0}, "structure_from_the_learned_potentials": {"cell_angstrom": [10.5, 10.5, 29.0], "elements": "O O Si Si O O O O O Si O O O Si Si Si O O Si O Si O O Si O Si O Si O O O O O O O Si Si O Si O Si Si Si O O O Si Si O Si O O O O Si O O Si O O O O O O Si O O O O O Si O Hf O O O O Hf Hf Hf O O O O O Hf O Hf O Hf O O O O Hf Hf O O Hf O O O Hf Hf Hf O O O O Hf O O Hf O O Hf Hf O O O O O O O O Hf O Hf O O O O Hf O O O Hf Hf O Hf O O Hf O Ge O O Ti O Ti Ge O O O O Ge O Ge O O O O Ge O O O O Ge", "tags": "010111000101001111101011001110110110000000100001010000011011101101010011221212221111212121112222121211121222112221121122122111121112122122211212111111111111111111111111", "positions_angstrom": [[4.548, 9.423, 6.226], [9.829, 3.508, 9.292], [1.286, 8.733, 8.835], [0.386, 2.334, 9.731], [3.956, 2.46, 14.021], [3.765, 0.24, 10.547], [8.358, 1.677, 8.396], [8.595, 7.397, 7.69], [8.01, 4.345, 7.502], [4.339, 6.042, 10.143], [7.079, 8.586, 5.737], [10.173, 1.149, 10.566], [4.397, 6.359, 8.613], [4.321, 5.8, 7.117], [5.355, 7.859, 12.1], [3.904, 10.308, 12.132], [9.213, 9.092, 9.874], [7.948, 4.846, 11.929], [9.333, 5.749, 11.707], [0.946, 1.65, 8.378], [9.381, 7.591, 9.165], [2.76, 8.645, 8.148], [5.931, 1.355, 9.624], [4.124, 3.267, 12.604], [8.089, 6.135, 5.51], [7.242, 4.876, 6.157], [6.622, 8.846, 12.206], [4.329, 1.625, 9.802], [4.058, 8.739, 12.599], [6.336, 0.711, 5.254], [4.784, 7.498, 10.656], [2.822, 5.547, 10.48], [6.229, 2.314, 7.294], [5.894, 6.478, 12.766], [2.748, 4.17, 12.58], [0.662, 1.818, 6.768], [0.393, 9.435, 6.16], [3.767, 2.085, 8.228], [6.037, 2.273, 5.696], [2.039, 2.406, 6.192], [8.977, 3.139, 7.965], [6.831, 1.205, 8.294], [10.263, 10.031, 10.746], [0.237, 0.528, 5.862], [6.647, 10.227, 7.673], [4.456, 2.57, 5.555], [3.451, 2.866, 6.811], [6.496, 10.034, 13.323], [1.895, 8.942, 5.719], [1.833, 4.506, 11.264], [9.952, 2.892, 6.683], [6.951, 3.549, 5.185], [3.434, 4.455, 7.093], [9.718, 8.455, 5.567], [8.378, 7.651, 6.102], [4.174, 2.648, 11.079], [1.591, 3.093, 10.484], [3.227, 8.516, 6.574], [7.89, 0.255, 13.394], [0.322, 5.046, 11.532], [2.623, 0.317, 13.022], [3.613, 6.975, 6.246], [5.588, 3.92, 12.874], [5.555, 5.055, 10.595], [6.135, 9.835, 6.176], [8.932, 6.556, 10.342], [0.512, 7.299, 9.012], [9.556, 6.485, 13.132], [0.296, 9.447, 7.774], [5.799, 5.492, 6.55], [6.339, 5.077, 12.033], [1.245, 9.543, 10.225], [1.483, 0.172, 22.286], [5.318, 8.926, 21.806], [0.66, 4.7, 17.93], [0.114, 0.176, 23.758], [1.177, 7.249, 19.967], [9.32, 1.922, 23.386], [1.482, 7.172, 22.284], [9.32, 8.92, 23.388], [3.73, 8.36, 15.629], [9.237, 0.441, 19.402], [3.886, 0.268, 20.221], [6.456, 7.575, 19.957], [5.363, 7.175, 23.765], [10.32, 6.013, 14.889], [8.174, 0.172, 23.814], [7.632, 7.162, 18.466], [2.595, 1.922, 22.002], [10.309, 5.248, 19.602], [3.862, 1.85, 18.313], [6.35, 1.847, 18.015], [0.115, 7.175, 23.759], [8.174, 3.672, 23.813], [4.067, 8.921, 23.39], [6.731, 7.172, 22.291], [9.511, 7.292, 16.152], [0.067, 5.428, 21.801], [8.435, 2.872, 15.302], [7.843, 1.922, 22.002], [4.138, 0.573, 15.785], [1.26, 0.162, 20.106], [7.56, 3.618, 18.5], [1.482, 3.672, 22.285], [4.99, 9.036, 19.671], [8.174, 7.171, 23.815], [5.363, 0.174, 23.763], [7.843, 5.423, 22.002], [2.778, 6.52, 17.379], [5.279, 1.75, 19.784], [7.845, 8.921, 22.002], [5.363, 3.674, 23.765], [4.067, 5.422, 23.391], [3.161, 9.526, 18.197], [1.162, 3.674, 20.246], [4.068, 1.921, 23.391], [7.778, 0.335, 17.974], [3.766, 7.531, 19.695], [0.068, 8.926, 21.802], [5.317, 5.427, 21.807], [8.724, 2.397, 17.284], [0.114, 3.673, 23.757], [2.922, 3.673, 23.813], [8.606, 10.409, 16.278], [1.302, 1.715, 18.146], [0.036, 2.025, 19.75], [6.39, 3.463, 20.106], [6.732, 0.171, 22.291], [6.514, 0.154, 20.039], [9.142, 3.49, 19.814], [0.644, 8.855, 17.913], [2.922, 0.172, 23.813], [4.917, 2.544, 16.49], [0.067, 1.927, 21.8], [2.596, 8.922, 21.998], [8.567, 8.897, 18.219], [9.319, 5.422, 23.387], [6.731, 3.672, 22.291], [5.316, 1.927, 21.807], [1.344, 3.26, 16.679], [9.665, 1.835, 14.13], [2.922, 7.172, 23.812], [10.144, 8.902, 19.684], [2.595, 5.422, 22.0], [4.985, 9.473, 16.063], [7.704, 4.853, 15.15], [1.779, 6.347, 14.856], [2.383, 7.765, 18.601], [6.557, 2.277, 15.363], [9.88, 9.04, 16.468], [6.259, 5.509, 15.933], [10.334, 4.088, 15.418], [4.667, 5.7, 15.164], [0.01, 9.579, 14.86], [5.278, 0.474, 12.758], [2.887, 1.149, 14.532], [9.238, 7.108, 19.852], [2.62, 0.585, 18.881], [10.158, 9.795, 12.319], [6.508, 6.975, 16.812], [8.441, 5.355, 18.263], [6.161, 9.395, 14.786], [3.279, 6.648, 15.705], [1.528, 1.604, 15.42], [3.214, 3.607, 16.375], [5.958, 4.25, 17.196], [5.835, 9.592, 17.637], [9.61, 0.139, 13.754]]}, "structure_after_r2SCAN": {"cell_angstrom": [10.5, 10.5, 29.0], "elements": "O O Si Si O O O O O Si O O O Si Si Si O O Si O Si O O Si O Si O Si O O O O O O O Si Si O Si O Si Si Si O O O Si Si O Si O O O O Si O O Si O O O O O O Si O O O O O Si O Hf O O O O Hf Hf Hf O O O O O Hf O Hf O Hf O O O O Hf Hf O O Hf O O O Hf Hf Hf O O O O Hf O O Hf O O Hf Hf O O O O O O O O Hf O Hf O O O O Hf O O O Hf Hf O Hf O O Hf O Ge O O Ti O Ti Ge O O O O Ge O Ge O O O O Ge O O O O Ge", "tags": "010111000101001111101011001110110110000000100001010000011011101101010011221212221111212121112222121211121222112221121122122111121112122122211212111111111111111111111111", "positions_angstrom": [[4.548, 9.423, 6.226], [9.826, 3.524, 9.28], [1.286, 8.733, 8.835], [0.371, 2.344, 9.72], [3.86, 2.608, 13.989], [3.679, 0.314, 10.504], [8.358, 1.677, 8.396], [8.595, 7.397, 7.69], [8.01, 4.345, 7.502], [4.241, 6.084, 10.138], [7.079, 8.586, 5.737], [10.134, 1.163, 10.523], [4.397, 6.359, 8.613], [4.321, 5.8, 7.117], [5.239, 7.974, 12.071], [3.781, 10.418, 12.1], [9.191, 9.089, 9.852], [7.882, 4.898, 11.915], [9.26, 5.8, 11.654], [0.946, 1.65, 8.378], [9.376, 7.596, 9.143], [2.76, 8.645, 8.148], [5.92, 1.367, 9.622], [4.068, 3.376, 12.555], [8.089, 6.135, 5.51], [7.242, 4.876, 6.157], [6.476, 9.001, 12.122], [4.321, 1.668, 9.791], [3.951, 8.863, 12.593], [6.336, 0.711, 5.254], [4.589, 7.553, 10.676], [2.716, 5.575, 10.395], [6.229, 2.314, 7.294], [5.885, 6.62, 12.714], [2.69, 4.266, 12.528], [0.662, 1.818, 6.768], [0.393, 9.435, 6.16], [3.767, 2.085, 8.228], [6.037, 2.273, 5.696], [2.039, 2.406, 6.192], [8.977, 3.139, 7.965], [6.831, 1.205, 8.294], [10.217, 10.049, 10.722], [0.237, 0.528, 5.862], [6.647, 10.227, 7.673], [4.456, 2.57, 5.555], [3.451, 2.866, 6.811], [6.363, 10.191, 13.242], [1.895, 8.942, 5.719], [1.747, 4.556, 11.23], [9.952, 2.892, 6.683], [6.951, 3.549, 5.185], [3.434, 4.455, 7.093], [9.718, 8.455, 5.567], [8.378, 7.651, 6.102], [4.16, 2.724, 11.046], [1.547, 3.11, 10.5], [3.227, 8.516, 6.574], [7.748, 0.42, 13.28], [0.24, 5.087, 11.509], [2.496, 0.476, 12.949], [3.613, 6.975, 6.246], [5.507, 4.058, 12.873], [5.484, 5.141, 10.599], [6.135, 9.835, 6.176], [8.865, 6.543, 10.262], [0.512, 7.299, 9.012], [9.445, 6.661, 13.004], [0.296, 9.447, 7.774], [5.799, 5.492, 6.55], [6.284, 5.189, 12.022], [1.206, 9.539, 10.234], [1.185, 0.627, 22.096], [5.02, 9.381, 21.617], [0.368, 5.095, 17.698], [-0.183, 0.63, 23.569], [0.919, 7.698, 19.798], [9.022, 2.376, 23.196], [1.185, 7.627, 22.095], [9.022, 9.375, 23.199], [3.484, 8.65, 15.517], [8.961, 0.88, 19.249], [3.599, 0.711, 20.046], [6.196, 8.015, 19.787], [5.065, 7.63, 23.575], [10.072, 6.324, 14.831], [7.877, 0.626, 23.624], [7.362, 7.609, 18.288], [2.297, 2.377, 21.812], [10.025, 5.663, 19.386], [3.599, 2.224, 18.081], [6.081, 2.249, 17.837], [-0.182, 7.629, 23.569], [7.877, 4.127, 23.623], [3.77, 9.375, 23.2], [6.434, 7.627, 22.101], [9.221, 7.671, 16.016], [-0.23, 5.882, 21.612], [8.239, 3.168, 15.126], [7.545, 2.377, 21.813], [3.955, 0.796, 15.693], [0.983, 0.594, 19.916], [7.288, 4.032, 18.307], [1.185, 4.127, 22.095], [4.714, 9.468, 19.518], [7.876, 7.626, 23.626], [5.066, 0.628, 23.574], [7.546, 5.878, 21.812], [2.586, 6.834, 17.278], [4.989, 2.199, 19.592], [7.548, 9.376, 21.813], [5.066, 4.128, 23.575], [3.769, 5.876, 23.201], [2.898, 9.908, 18.042], [0.884, 4.119, 20.041], [3.77, 2.375, 23.202], [7.534, 0.763, 17.809], [3.512, 7.939, 19.556], [-0.229, 9.381, 21.612], [5.019, 5.881, 21.618], [8.483, 2.787, 17.133], [-0.183, 4.128, 23.567], [2.625, 4.128, 23.623], [8.391, 10.826, 16.115], [1.042, 2.127, 17.959], [-0.235, 2.469, 19.559], [6.113, 3.901, 19.904], [6.434, 0.626, 22.102], [6.22, 0.607, 19.864], [8.865, 3.921, 19.621], [0.391, 9.256, 17.749], [2.625, 0.626, 23.624], [4.686, 2.887, 16.262], [-0.23, 2.382, 21.61], [2.298, 9.377, 21.809], [8.318, 9.336, 18.064], [9.021, 5.876, 23.197], [6.434, 4.127, 22.101], [5.019, 2.382, 21.617], [1.142, 3.636, 16.479], [9.461, 2.131, 13.913], [2.624, 7.626, 23.622], [9.884, 9.337, 19.511], [2.297, 5.877, 21.811], [4.793, 9.701, 15.948], [7.51, 5.19, 15.013], [1.53, 6.633, 14.788], [2.15, 8.142, 18.443], [6.382, 2.572, 15.218], [9.629, 9.415, 16.338], [6.044, 5.877, 15.737], [10.109, 4.38, 15.225], [4.449, 6.053, 14.95], [-0.119, 9.962, 14.796], [5.14, 0.627, 12.695], [2.711, 1.33, 14.456], [8.981, 7.531, 19.645], [2.354, 0.987, 18.692], [10.022, 9.904, 12.295], [6.226, 7.344, 16.635], [8.139, 5.783, 18.088], [6.006, 9.577, 14.705], [3.056, 6.926, 15.595], [1.36, 1.939, 15.254], [2.995, 4.007, 16.165], [5.696, 4.61, 16.963], [5.619, 9.902, 17.518], [9.463, 0.42, 13.622]]}, "run_times": ["melt and quench of 2 cells with the learned potential PET-MAD, 64 runs (168 atoms): 2,478 to 6,967 s each on 4 vCPUs (AMD EPYC, Intel Xeon).", "r²SCAN relaxation, 127 runs (168 atoms): 91 to 1,007 s each on 16 vCPUs (AMD EPYC, Intel Xeon).", "HSE06 single point, 4 runs (168 atoms): 656 to 1,028 s each on 16 vCPUs (AMD EPYC, Intel Xeon)."]}